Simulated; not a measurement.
{"material": "Hf(0001) on Hf-ended HfB₂(0001) (aluminium diboride structure)", "family": "metal films on borides", "design": {"metal": "Hf(0001)", "substrate": "HfB2(0001):Hf"}, "interface": "Hf(0001) on Hf-ended HfB₂(0001) (aluminium diboride structure)", "metal_structure": "hcp", "model": "A clean film on a clean face, at 0 K. It is strained to a common cell with at least six of its atoms to a layer, and never to a smaller one or a multiple of that, even where the two lattices match, so it usually meets the face at many different sites. The work of adhesion is the work to part them, or twice the metal's surface energy if that is less. The contact angle follows from it by the Young–Dupré equation.", "method": "r²SCAN+rVV10 with PAW at 450 eV, in the DFT code. The learned potential PET-MAD searched for the face's reconstruction and the film's placing, and DFT relaxed the lowest that it found, with the ceramic's lower half held and the film's outer layers rigid. There is no dipole correction. Each material's crystal and surface energy, and an insulator's band edges, were calculated once beforehand, and aren't among this design's timed runs.", "check_against_measurements": {"summary": "The work of adhesion was compared with published wetting, mostly read at second hand (Samsonov 1973, Passerone 2006 and 2007, and others). Nearly all is of liquid drops, whose works were divided by 0.78, the median ratio of the liquids' measured tensions to the calculated surface energies. On 18 pairs, changes were 1.21 J/m² off, against 1.36 for predicting none. All 18 were calculated to wet fully, though 13 were measured at over 90°, perhaps on oxidised faces. Each value is then twice the metal's surface energy, whatever the substrate. With one disputed pair, Cu on TiB₂, the method is no better than predicting no change. The height is unchecked. Those pairs are all on TiB₂, ZrB₂ and HfB₂, so the other borides are unchecked, as are films of Sb, Bi and compounds.", "properties": {"work of adhesion": {"bar": "missed, with an error in a change of 1.21 J/m² where at most 0.45 was allowed, and 55% of signs right where 80% were needed", "least_change_taken_as_resolved": "1.3 J/m²"}}}, "work_of_adhesion_J_per_m2": 4.2, "work_to_part_J_per_m2": 4.2, "work_to_part_before_sides_relax_J_per_m2": 4.27, "work_to_part_by_PET_MAD_J_per_m2": 4.1, "given_back_as_sides_relax_J_per_m2": {"film": 0.06, "ceramic": 0.01}, "contact_angle_degrees": 20, "metal_surface_energy_J_per_m2": 2.17, "ceramic_surface_energy_mean_of_both_faces_J_per_m2": 4.41, "first_layer_above_highest_ceramic_atom_angstrom": 2.72, "first_layer_to_nearest_ceramic_atom": {"Hf–Hf": {"least_angstrom": 2.9, "mean_angstrom": 3.01, "film_atoms": 7, "film_atoms_near_the_least": 7, "near_means_within_angstrom": 0.35}, "Hf–B": {"least_angstrom": 4.37, "mean_angstrom": 4.52, "film_atoms": 7, "film_atoms_near_the_least": 6, "near_means_within_angstrom": 0.35}}, "in_the_top_angstrom_of_a_cell_of_the_bare_face": "1 Hf", "area_angstrom2": 59.5, "film_principal_strains": [-0.0168, -0.0168], "angle_as_laid_between_film_shortest_in_plane_bond_and_face_shortest_repeat_degrees": 21.8, "k_mesh": [4, 4, 1], "structure_relaxed_by_PET_MAD": {"cell_angstrom": [[-7.831, 2.713, 0.0], [-6.265, -5.425, 0.0], [0.0, 0.0, 29.949]], "elements": ["Hf", "Hf", "Hf", "Hf", "Hf", "Hf", "Hf", "B", "B", "B", "B", "B", "B", "B", "B", "B", "B", "B", "B", "B", "B", "Hf", "Hf", "Hf", "Hf", "Hf", "Hf", "Hf", "B", "B", "B", "B", "B", "B", "B", "B", "B", "B", "B", "B", "B", "B", "Hf", "Hf", "Hf", "Hf", "Hf", "Hf", "Hf", "B", "B", "B", "B", "B", "B", "B", "B", "B", "B", "B", "B", "B", "B", "Hf", "Hf", "Hf", "Hf", "Hf", "Hf", "Hf", "Hf", "Hf", "Hf", "Hf", "Hf", "Hf", "Hf", "Hf", "Hf", "Hf", "Hf", "Hf", "Hf", "Hf", "Hf", "Hf", "Hf", "Hf", "Hf", "Hf", "Hf"], "positions_angstrom": [[-10.972, -2.659, 14.067], [-9.352, 0.021, 14.064], [-7.823, -2.726, 14.042], [-6.247, -0.005, 14.078], [-4.687, -2.724, 14.1], [-3.179, 0.001, 14.081], [-7.848, 2.695, 14.114], [-4.701, 0.914, 12.359], [-9.393, -1.803, 12.353], [-7.836, -4.525, 12.362], [-6.259, -1.81, 12.358], [-12.535, -1.804, 12.363], [-3.132, -1.806, 12.36], [-7.825, 0.909, 12.356], [-9.403, -3.613, 12.357], [-7.824, -0.904, 12.353], [-6.264, -3.623, 12.364], [-4.701, -0.905, 12.358], [-10.959, -0.895, 12.357], [-1.569, -0.898, 12.362], [-6.268, 1.814, 12.363], [-10.965, -2.709, 10.624], [-9.397, 0.004, 10.621], [-7.83, -2.712, 10.627], [-6.264, 0.003, 10.62], [-4.699, -2.711, 10.62], [-3.134, 0.002, 10.623], [-0.001, 0.002, 10.621], [-4.698, 0.904, 8.891], [-9.397, -1.808, 8.891], [-7.831, -4.521, 8.891], [-6.265, -1.808, 8.891], [-12.529, -1.808, 8.891], [-3.132, -1.808, 8.891], [-7.831, 0.904, 8.891], [-9.397, -3.617, 8.891], [-7.831, -0.904, 8.891], [-6.265, -3.617, 8.891], [-4.698, -0.904, 8.891], [-10.963, -0.904, 8.891], [-1.566, -0.904, 8.891], [-6.265, 1.808, 8.891], [-10.963, -2.713, 7.114], [-9.397, -0.0, 7.114], [-7.831, -2.713, 7.114], [-6.265, -0.0, 7.114], [-4.698, -2.713, 7.114], [-3.132, -0.0, 7.114], [0.0, 0.0, 7.114], [-4.698, 0.905, 5.5], [-9.396, -1.808, 5.5], [-7.83, -4.521, 5.5], [-6.264, -1.808, 5.5], [-12.529, -1.808, 5.5], [-3.132, -1.808, 5.5], [-7.83, 0.905, 5.5], [-9.398, -3.617, 5.5], [-7.832, -0.905, 5.5], [-6.265, -3.617, 5.5], [-4.699, -0.905, 5.5], [-10.964, -0.905, 5.5], [-1.567, -0.905, 5.5], [-6.265, 1.808, 5.5], [-15.808, 0.401, 16.933], [-12.861, 1.529, 16.758], [-9.867, 2.672, 16.846], [-13.283, -1.547, 16.806], [-10.511, -0.46, 16.779], [-15.379, 3.47, 16.748], [-18.665, -0.929, 16.862], [-16.89, -1.087, 19.344], [-13.975, 0.093, 19.334], [-11.083, 1.254, 19.319], [-8.147, 2.424, 19.36], [-11.512, -1.869, 19.336], [-16.474, 2.057, 19.339], [-13.566, 3.171, 19.342], [-15.78, 0.352, 21.936], [-12.871, 1.514, 21.936], [-9.963, 2.677, 21.936], [-13.319, -1.586, 21.936], [-10.41, -0.424, 21.936], [-15.332, 3.452, 21.936], [-18.688, -0.811, 21.936], [-16.898, -1.069, 24.449], [-13.99, 0.093, 24.449], [-11.081, 1.256, 24.449], [-8.173, 2.418, 24.449], [-11.529, -1.844, 24.449], [-16.451, 2.031, 24.449], [-13.542, 3.193, 24.449]]}, "structure_relaxed_by_DFT": {"cell_angstrom": [[-7.831, 2.713, 0.0], [-6.265, -5.425, 0.0], [0.0, 0.0, 29.949]], "elements": ["Hf", "Hf", "Hf", "Hf", "Hf", "Hf", "Hf", "B", "B", "B", "B", "B", "B", "B", "B", "B", "B", "B", "B", "B", "B", "Hf", "Hf", "Hf", "Hf", "Hf", "Hf", "Hf", "B", "B", "B", "B", "B", "B", "B", "B", "B", "B", "B", "B", "B", "B", "Hf", "Hf", "Hf", "Hf", "Hf", "Hf", "Hf", "B", "B", "B", "B", "B", "B", "B", "B", "B", "B", "B", "B", "B", "B", "Hf", "Hf", "Hf", "Hf", "Hf", "Hf", "Hf", "Hf", "Hf", "Hf", "Hf", "Hf", "Hf", "Hf", "Hf", "Hf", "Hf", "Hf", "Hf", "Hf", "Hf", "Hf", "Hf", "Hf", "Hf", "Hf", "Hf", "Hf"], "positions_angstrom": [[-10.974, -2.677, 14.051], [-9.362, 0.012, 14.055], [-7.821, -2.722, 14.032], [-6.251, 0.001, 14.06], [-4.691, -2.723, 14.082], [-3.168, -0.001, 14.068], [-7.845, 2.693, 14.086], [-4.7, 0.91, 12.372], [-9.394, -1.806, 12.372], [-7.836, -4.524, 12.377], [-6.26, -1.811, 12.375], [-12.533, -1.808, 12.376], [-3.131, -1.808, 12.381], [-7.827, 0.906, 12.365], [-9.4, -3.614, 12.376], [-7.824, -0.904, 12.371], [-6.265, -3.623, 12.377], [-4.698, -0.906, 12.37], [-10.958, -0.899, 12.372], [-1.569, -0.903, 12.377], [-6.266, 1.812, 12.377], [-10.963, -2.711, 10.641], [-9.396, 0.001, 10.638], [-7.83, -2.714, 10.645], [-6.263, 0.0, 10.636], [-4.698, -2.714, 10.637], [-3.133, 0.001, 10.64], [-0.001, 0.001, 10.637], [-4.698, 0.904, 8.891], [-9.397, -1.808, 8.891], [-7.831, -4.521, 8.891], [-6.265, -1.808, 8.891], [-12.529, -1.808, 8.891], [-3.132, -1.808, 8.891], [-7.831, 0.904, 8.891], [-9.397, -3.617, 8.891], [-7.831, -0.904, 8.891], [-6.265, -3.617, 8.891], [-4.698, -0.904, 8.891], [-10.963, -0.904, 8.891], [-1.566, -0.904, 8.891], [-6.265, 1.808, 8.891], [-10.963, -2.713, 7.114], [-9.397, 0.0, 7.114], [-7.831, -2.713, 7.114], [-6.265, 0.0, 7.114], [-4.698, -2.713, 7.114], [-3.132, 0.0, 7.114], [0.0, 0.0, 7.114], [-4.698, 0.905, 5.5], [-9.396, -1.808, 5.5], [-7.83, -4.521, 5.5], [-6.264, -1.808, 5.5], [-12.529, -1.808, 5.5], [-3.132, -1.808, 5.5], [-7.83, 0.905, 5.5], [-9.398, -3.617, 5.5], [-7.832, -0.905, 5.5], [-6.265, -3.617, 5.5], [-4.699, -0.905, 5.5], [-10.964, -0.905, 5.5], [-1.567, -0.905, 5.5], [-6.265, 1.808, 5.5], [-15.794, 0.392, 16.899], [-12.85, 1.531, 16.761], [-9.883, 2.663, 16.84], [-13.292, -1.565, 16.805], [-10.499, -0.462, 16.791], [-15.38, 3.479, 16.722], [-18.681, -0.91, 16.836], [-16.895, -1.093, 19.27], [-13.971, 0.091, 19.275], [-11.085, 1.244, 19.269], [-8.156, 2.409, 19.303], [-11.52, -1.863, 19.283], [-16.462, 2.049, 19.278], [-13.56, 3.175, 19.281], [-15.776, 0.342, 21.896], [-12.868, 1.504, 21.896], [-9.959, 2.667, 21.896], [-13.315, -1.596, 21.896], [-10.406, -0.434, 21.896], [-15.329, 3.442, 21.896], [-18.685, -0.821, 21.896], [-16.895, -1.079, 24.409], [-13.986, 0.083, 24.409], [-11.078, 1.246, 24.409], [-8.169, 2.408, 24.409], [-11.525, -1.854, 24.409], [-16.447, 2.021, 24.409], [-13.539, 3.183, 24.409]]}, "run_times": ["search of a film's placings with PET-MAD (91 atoms): 26 s on 16 vCPUs (Intel Xeon).", "r²SCAN+rVV10 relaxation of a slab, 5 runs (28 to 91 atoms): 99 to 415 s each on 16 vCPUs (AMD EPYC, Intel Xeon)."]}